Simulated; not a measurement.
{"formula": "Fe14ZnGe", "space_group": "Cmmm", "property": "magnetocrystalline anisotropy and orbital moments", "method": {"name": "r²SCAN with spin–orbit coupling, in the projected form, by second variation, summed by tetrahedra, without the spins' canting", "program": "dft", "known_error": "On 20 ferromagnetic metals in our tests, given their measured structures and orders, it had the measured easy direction for 16 and the anisotropy constant within a factor of two for 10, but another order can reverse its sign. r²SCAN has no unique form for spins that can tilt. On 60 random magnets with small cells, in the DFT code but with smearing, older PAW data and coarser k-meshes, the spin–orbit part in its multicollinear form, which we trust less, differed from the projected form's by a median of 21%, and had the other sign for 6."}, "notes": ["The anisotropy field is 2K/M, the magnetic hardness is √(K/μ₀M²), and the bound on the energy product is for a coercivity as large as that field.", "The anisotropy is for 0 K, and includes the dipolar energy. We haven't tested the orbital moments against measurements.", "An element's sites are numbered as they come in the structure.", "The remaining notes are on the crystal's structure and ground state.", "r²SCAN puts the magnetic metals Cr, Fe and Co too low in energy beside many of their compounds, so one that has been made can seem unstable, most of all where that element is among its competing phases.", "r²SCAN can give a metal moments that are too large, or that the real one lacks, and can choose the wrong order."], "structure": {"cell": {"a": 5.956, "b": 8.016, "c": 8.01}, "sites": [["Fe", "2a", 0, 0, 0], ["Fe", "2b", 0.5, 0, 0], ["Fe", "4e", 0.25, 0.25, 0], ["Fe", "4f", 0.25, 0.25, 0.5], ["Fe", "8n", 0, 0.2493, 0.2532], ["Fe", "8o", 0.2513, 0, 0.2452], ["Zn", "2c", 0.5, 0, 0.5], ["Ge", "2d", 0, 0, 0.5]], "relaxed_in": "r²SCAN", "starting_structure": "a calculated one from the Alexandria database"}, "values": {"anisotropy_constant_MJ_per_m3": 0.098, "anisotropy_energy_meV_per_magnetic_atom": 0.0083, "easy_axis": "c", "hard_axis": "a", "direction_is_clear_of_the_k_point_error": true, "anisotropy_field_T": 0.11, "magnetic_hardness_parameter": 0.16, "bound_on_the_energy_product_kJ_per_m3": 186, "spin_magnetisation_T": 2.23, "orbital_moments_μB": {"spins along c": {"Fe1": 0.048, "Fe2": 0.047, "Fe3": 0.05, "Fe4": 0.047, "Fe5": 0.048, "Fe6": 0.051, "Zn": -0.003}, "spins along b": {"Fe1": 0.049, "Fe2": 0.047, "Fe3": 0.046, "Fe4": 0.051, "Fe5": 0.048, "Fe6": 0.051, "Zn": -0.003}}}, "ground_state": {"method": "r²SCAN", "program": "dft", "energy_above_hull_meV_per_atom": 23, "magnetic_order": "ferromagnetic"}, "notes_on_the_results": {"notes": ["Spin–orbit coupling is added to the collinear state by second variation. In r²SCAN the spin moments within atomic spheres are Fe1 2.78, Fe2 2.73, Fe3 2.85, Fe4 2.68, Fe5 2.76, Fe6 2.76, Zn −0.09, Ge −0.11 μB.", "The easiest direction is c. Spins along b cost 0.0083 meV per magnetic atom more, and along a, the hardest, 0.0496. The barrier between the first two is K = 0.098 MJ/m³, to within about 0.020 from the k-points and how they are summed.", "In meV per magnetic atom, the energy along b less that along c is made of +0.0111 from spin–orbit coupling in second variation with smearing, +0.0012 from removing the smearing and −0.0040 from the dipolar fields between the atoms (without a sample's shape). Half the change in each element's spin–orbit energy is Fe +0.0101, Zn −0.0009, Ge +0.0014. That splits what two elements cause together equally between them, and would add up to the first part if second order were exact.", "Orbital moments are means over a site's atoms, projected on orthogonalised (Löwdin) atomic orbitals, in second variation, and positive where parallel to the atom's spin.", "The dipolar part is summed over the spin density of the run without spin–orbit coupling. It leaves out each atom's field on itself, taking an atom to be all the points that lie nearest to it.", "In its projected form, r²SCAN sees the spin density only along the direction that is being tested, so a tilt of the spins away from that direction has no exchange field. Symmetry lets the spins cant when they lie along some of these directions. The projected form leaves out the energy of that canting, which can exceed the whole anisotropy, and reverse its sign.", "The finest k-mesh has 2,048 points. The directions' energies are summed on it by tetrahedra, which have no smearing but converge more slowly with the k-mesh. The density, the spin and orbital moments and the elements' shares have a Gaussian smearing of 0.1 eV. The PAW data and the cutoff, of 561 eV, are the defaults of the DFT code."]}, "run_times": {"this_property": ["r²SCAN single point (16 atoms, 256 k-points, spin-polarised): 28 s on 8 vCPUs (Intel Xeon).", "NumPy and SciPy, dipolar sum over the spin density: 5 s on 8 vCPUs (Intel Xeon).", "r²SCAN single point with force-theorem magnetic anisotropy, continued from the converged state (16 atoms, 256 k-points, 2,048-point k-mesh for the non-self-consistent bands, spin-polarised): 6.2 min on 8 vCPUs (Intel Xeon).", "Together these used 54 vCPU-minutes."]}}